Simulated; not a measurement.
{"defect": "interstitial O", "place": "1.0 Å from the electrode's outer plane at interface 2", "stack": "amorphous SiO₂ between Pt(111) electrodes", "series": ["Interstitial O, in a stack of amorphous SiO₂ between Pt(111) electrodes, by its depth", "Interstitial O at the interface, for amorphous SiO₂ between electrodes, by the electrode", "Interstitials at interface 2, in a stack of amorphous SiO₂ between Pt(111) electrodes, by the element"], "model": "The clean cell has 189 atoms and an area of 101 Å², with sides of 10.0 and 10.0 Å. It repeats the electrode and the oxide with no vacuum, so it's a shorted capacitor with two interfaces, whose outer planes of metal are 21.1 Å apart. The electrode is 5 atomic planes of fcc Pt(111). It has r²SCAN's lattice. The oxide has its exact formula, with no further oxygen for the electrode. The learned potential PET-MAD melted the oxide and cooled it over 19 ps to its bulk's density, with springs that kept the electrode whole, the silica fully bonded and the layers from mixing. r²SCAN took the lowest of 2 such stacks, tried 28 local disturbances on it (none of the last round lowered it by over 0.06 eV), and relaxed its atoms and period. It is one model, and a real interface has many structures. A barrier comes from a straight line through the oxide's inner potentials, extended towards the metal, though in a glass they can bend. ", "method": "Plane-wave PAW DFT, with waves that fade out about a cutoff of 510 eV and end at 561, a shifted 2×2×1 k-mesh and 0.2 eV of Gaussian smearing, extrapolated to none. The meta-GGA r²SCAN relaxed all the atoms. The screened hybrid HSE06, the meta-GGA LAK and the GGA PBEsol are single points on its structures. Each functional's last run had a search for lower electronic states, and a free spin unless a note says otherwise. A hybrid gives the oxide the widest gap of these, and is the least suited to the metal. The learned potential PET-MAD tried it in 14 voids of this region, and relaxed 28 more starts around the best. r²SCAN relaxed 5 of the resulting forms. Before r²SCAN's lowest form was chosen, another learned potential relaxed 64 distortions of the best so far, and r²SCAN relaxed 2 of the new forms that it gave. The lattice is the clean stack's. Every formation energy includes r²SCAN's step to a 4×4×1 mesh, which is +0.02 eV. The oxide's band edges are its bulk's in the same functional, lined up by the potential at its inner atoms. A glass's lie in the tails of its bands. The cell is neutral, so any charge on the defect comes from the electrodes, whose Fermi level sets it. Every value is for this cell's 9.9 × 10¹³ defects per cm², with no correction to a lone defect. Inside the oxide that density favours smaller charges, lowers a positive defect's levels and raises a negative one's. No value has vibrations or temperature.", "known_errors": "Against 10 measured barriers for electrons, in stacks with stoichiometric interfaces, HSE06 was 1.34 eV off on average (42% of their size), mostly too low. That failed our check, as it did no better between like cases than predicting no change. Against 8 measured barriers for electrons, in stacks with oxidised interfaces, HSE06 was 0.80 eV off on average (25% of their size), mostly too low. That failed our check, as it did no better between like cases than predicting no change. A defect's shift of the barrier had the measured sign in 9 of 9 cases in HSE06, as a median over sites, though 7 of those medians were under 0.1 eV. No formation energy or size of a shift was checked. Where this model's barriers differ from a real gate's, a defect inside the oxide can take another charge there, and its energy differs by about its charge times that. In r²SCAN, doubling the cell's area (at one k-point) lowered the formation energies of charged defects inside the oxide by 0.07 to 0.21 eV in HfO₂ (four cases, averaging 3.5% of their mean size) and by 0.4 to 0.5 eV in SiO₂ (three, 23%). It moved two in amorphous Al₂O₃ by −0.1 and +0.7 eV, the second of which had rebuilt the small cell's glass, and two at an interface by up to 0.06 eV. A harder search, from other random starts, agreed within 0.02 eV in 22 of 23 sampled cases, and lowered one O vacancy in a glass by 1.4 eV (23%). Both used only PET-MAD. Further starts from another learned potential lowered 5 of 50 cases by over 0.1 eV, by a median of 0.4 eV (19%) and up to 4.8, and the method says whether this case had those. No search annealed, so a lower form can still be missed, above all in a glass.", "notes": ["The defect's forces on r²SCAN's structure reach 0.7 eV/Å in HSE06, so a relaxation of its own would lower that energy.", "With a free spin HSE06 makes a false magnet of this electrode (0.54 μB on its average atom), so its values here have no spin.", "With a free spin LAK makes a false magnet of this electrode (0.50 μB on its average atom), so its values here have no spin."], "conventions": "A formation energy exchanges atoms with O₂ molecules. Edges and peaks count from the Fermi level, and the near atoms' places from the defect, with z rising through the oxide from interface 1 to 2. The barrier runs from the Fermi level to the oxide's conduction edge. The bands' shift fades towards a far electrode because the two are shorted. The barrier's shift follows that of the bands back to the nearer interface, and a positive one raises the electrode's effective work function.", "formation_energy_eV": {"HSE06": -1.13, "LAK": -1.14, "r²SCAN": -1.31, "PBEsol": -1.38}, "electron_barrier_of_the_clean_interface_eV": {"HSE06": 4.08, "LAK": 3.38, "r²SCAN": 3.69, "PBEsol": 3.34}, "shift_of_that_barrier_eV": {"HSE06": 0.13, "LAK": 0.12, "r²SCAN": 0.11, "PBEsol": 0.08}, "agreement_of_the_functionals": {"formation_energy": "the same sign in all, with a spread of 0.25 eV, or 20% of its mean size", "shift_of_the_barrier": "the same sign in all, with a spread of 0.05 eV, or 45% of its mean size"}, "relaxed_structure": {"r²SCAN": {"bonds_angstrom": {"O190": {"Pt6": 2.0, "Pt3": 2.02, "Pt2": 2.03}}, "largest_move_of_a_host_atom_angstrom": {"within 5 Å": 0.29, "beyond": 0.17}, "near_atoms_angstrom": {"O190": [0.0, 0.0, 0.0], "Pt6": [1.72, -0.44, 0.93], "Pt3": [-0.34, 1.69, 1.04], "Pt2": [-1.29, -1.22, 0.98], "O132": [-2.55, 0.92, -0.88], "O133": [0.36, 1.22, -2.78], "Pt5": [0.75, -3.06, 1.02], "Pt14": [-3.08, 0.93, 1.03], "Pt7": [2.37, 2.25, 1.11], "Pt19": [0.42, -1.56, 3.23], "Pt16": [-1.48, 0.47, 3.3], "O135": [-1.84, -0.05, -3.19], "Pt20": [1.2, 1.11, 3.35], "Si105": [-3.09, 0.25, -2.2], "Si86": [1.7, 2.09, -2.84], "Si168": [-0.47, 0.38, -3.88], "O173": [1.6, 3.32, -1.8]}}}, "other_minima_without_the_electronic_search": {"r²SCAN": [{"eV_higher": 0.21, "bonded_to": "three Pt"}, {"eV_higher": 0.26, "bonded_to": "three Pt"}, {"eV_higher": 0.45, "bonded_to": "three Pt"}, {"eV_higher": 0.59, "bonded_to": "three Pt"}, {"eV_higher": 0.72, "bonded_to": "three Pt"}]}, "electrons": {"HSE06": {"oxide_edges_nearest_the_defect_in_the_clean_stack_eV": {"valence": -3.39, "conduction": 4.08}, "bader_electrons_gained_by_the_electrode": -0.74, "bader_charges": {"O190": -0.76, "Pt6": 0.26, "Pt3": 0.3, "Pt2": 0.26}, "their_changes_from_the_clean_stack": {"Pt6": 0.29, "Pt3": 0.27, "Pt2": 0.25}, "shift_of_the_oxide's_bands_eV_by_distance_from_that_interface": {"4 Å": 0.11, "8 Å": 0.09, "11 Å": 0.07, "14 Å": 0.04, "17 Å": 0.03}}, "LAK": {"oxide_edges_nearest_the_defect_in_the_clean_stack_eV": {"valence": -2.84, "conduction": 3.38}, "bader_electrons_gained_by_the_electrode": -0.78, "bader_charges": {"O190": -0.8, "Pt6": 0.26, "Pt3": 0.29, "Pt2": 0.25}, "their_changes_from_the_clean_stack": {"Pt6": 0.29, "Pt3": 0.27, "Pt2": 0.25}, "shift_of_the_oxide's_bands_eV_by_distance_from_that_interface": {"4 Å": 0.1, "8 Å": 0.08, "11 Å": 0.06, "14 Å": 0.04, "17 Å": 0.03}}, "r²SCAN": {"oxide_edges_nearest_the_defect_in_the_clean_stack_eV": {"valence": -2.67, "conduction": 3.69}, "bader_electrons_gained_by_the_electrode": -0.73, "bader_charges": {"O190": -0.75, "Pt6": 0.24, "Pt3": 0.28, "Pt2": 0.24}, "their_changes_from_the_clean_stack": {"Pt6": 0.28, "Pt3": 0.26, "Pt2": 0.23}, "spin_on_the_near_atoms_muB": 0.0, "shift_of_the_oxide's_bands_eV_by_distance_from_that_interface": {"4 Å": 0.09, "8 Å": 0.07, "11 Å": 0.06, "14 Å": 0.03, "17 Å": 0.02}}, "PBEsol": {"oxide_edges_nearest_the_defect_in_the_clean_stack_eV": {"valence": -2.29, "conduction": 3.34}, "bader_electrons_gained_by_the_electrode": -0.68, "bader_charges": {"O190": -0.7, "Pt6": 0.23, "Pt3": 0.26, "Pt2": 0.23}, "their_changes_from_the_clean_stack": {"Pt6": 0.26, "Pt3": 0.24, "Pt2": 0.21}, "spin_on_the_near_atoms_muB": 0.0, "shift_of_the_oxide's_bands_eV_by_distance_from_that_interface": {"4 Å": 0.07, "8 Å": 0.06, "11 Å": 0.04, "14 Å": 0.03, "17 Å": 0.02}}}, "run_times": ["survey of an interstitial's places with the learned potential PET-MAD (190 atoms): 88 s on 16 vCPUs (AMD EPYC).", "search of the defect's forms with the learned potential PET-MAD (190 atoms): 170 s on 16 vCPUs (AMD EPYC).", "relaxation with r²SCAN, 8 runs (189 to 190 atoms): 81 to 348 s each on 16 vCPUs (AMD EPYC).", "single point with r²SCAN, 2 runs (189 to 190 atoms): 913 to 969 s each on 16 vCPUs (AMD EPYC).", "relaxations with a learned potential, and not DFT (190 atoms): 12 s on one shared H100.", "single point with r²SCAN, 2 runs (189 to 190 atoms): 100 to 101 s each on 32 vCPUs (AMD EPYC).", "single point with HSE06, 2 runs (189 atoms): 50 to 254 s each on one H200.", "single point with HSE06 (190 atoms): 56 s on one H100.", "single point with LAK, 3 runs (189 to 190 atoms): 237 to 2,340 s each on 16 vCPUs (AMD EPYC).", "single point with PBEsol, 2 runs (189 to 190 atoms): 384 to 429 s each on 16 vCPUs (AMD EPYC)."]}